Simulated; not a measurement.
{"formula": "HgNbBr6", "space_group": "C2/m", "property": "refractive index and optical absorption", "method": {"name": "r²SCAN+rVV10 by independent particles, moved to HSE06's gap, without excitons, local fields, phonons or spin–orbit coupling", "program": "dft", "known_error": "We have no test on magnets, and in our tests on 54 other crystals with direct gaps over 1.2 eV, it missed the refractive index measured below the gap by 3% on average."}, "notes": ["In a magnet one shift for all transitions is crude, and those within an ion's own shell, which colour many such crystals, are missing. Local fields would lower the index and the absorption most for light polarised perpendicular to its layers. In our tests on four layered semiconductors, that index less the one within the layers was 0.2 to 0.6 too high, so a large birefringence may be half the real one, and a small one many times too small or of the wrong sign. If p, d or f levels of Hg form a band edge, spin–orbit coupling mixes them, which can brighten a weak or forbidden transition, though not one that parity forbids, and can shrink the spread between polarisations.", "Spin–orbit coupling, which is left out, may change the gap and this spectrum.", "The onsets share the error of HSE06's gap. In our one test on a magnet of a 4d or 5d metal HSE06's gap was about 2 eV wider than the measured one, and in 44 magnetic insulators of 3d metals it missed by 0.7 eV on average.", "The remaining notes are on the crystal's structure and ground state.", "Without a U, the gap in r²SCAN+rVV10 of a compound with moments on an open d shell can be several times too narrow.", "r²SCAN+rVV10 can choose the wrong magnetic order, or give one to a crystal that really has none."], "structure": {"cell": {"a": 6.888, "b": 11.193, "c": 6.82, "beta": 110.54}, "sites": [["Hg", "2a", 0, 0, 0], ["Nb", "2d", 0, 0.5, 0.5], ["Br", "4i", 0.2734, 0, 0.7173], ["Br", "8j", 0.232, 0.3371, 0.7404]], "relaxed_in": "r²SCAN+rVV10", "starting_structure": "a calculated one from the Alexandria database"}, "values": {"refractive_index_at_long_wavelengths": 2.43, "electronic_permittivity": 5.98, "refractive_index_at_589_nm": 4.08, "refractive_index_at_589_nm_by_polarisation": {"along b": 2.33, "at 34° from c": 2.65, "at 54° from a": 7.24}, "birefringence_at_long_wavelengths": 0.657, "birefringence_at_589_nm": 4.914, "abbe_number": null, "onset_of_direct_absorption_at_1_per_μm_eV": 2.04, "onset_above_band_gap_eV": 0.11, "onset_of_direct_absorption_at_10_per_μm_eV": 2.07, "direct_absorption_at_589_nm_per_μm": 17, "efficiency_of_an_ideal_solar_cell_0.5_μm_thick_by_direct_absorption_percent": 19.9}, "ground_state": {"method": "r²SCAN+rVV10", "program": "dft", "energy_above_hull_meV_per_atom": 56, "magnetic_order": "antiferromagnetic"}, "notes_on_the_results": {"notes": ["Every transition is moved up by 0.91 eV, which makes the least direct gap 2.04 eV, as in HSE06. The band gap in HSE06 is 1.94 eV, and without phonons nothing is absorbed between the two.", "The transition across r²SCAN+rVV10's least direct gap is weak: its Kane energy 2|p|²/m is 0.43 eV, as a mean over polarisations. No transition at that point up to 3.0 eV higher has a mean Kane energy of 1 eV. But absorption is strong just above that gap, so the transition across the least direct gap doesn't describe the edge.", "Some polarisation reaches 1 per μm at 2.04 eV, and at 2.94 eV all of them do, a spread of 0.89 eV. The first polarisation lies at 55° from c and the last at 46° from a, 31° apart. In between, the strongest absorption falls back to 1.0 per μm, at 2.80 eV.", "Up to 9 eV, the mean ε₂, smoothed by 0.1 eV, has 5 peaks, of which the lowest in energy and the most prominent are 11 at 2.2 eV, 5.3 at 3.7 eV, 4.1 at 5.9 eV and 4.3 at 7.2 eV.", "Light of 589 nm lies above the direct gap, so the index there is the real part of a complex one, which we haven't tested and which can change fast with the wavelength. The mean index doesn't rise from 656 nm to 486, where it is 3.03 and 1.75, so it has no Abbe number.", "The mean indices, the absorption, its onsets and the efficiency are from n and k averaged over the three principal polarisations, whose permittivities are the eigenvalues of the complex tensor. The electronic permittivity is the mean of those eigenvalues in the static limit, and so needn't be the mean index squared. At 589 nm the three polarisations have indices of 2.33, 2.67 and 7.24, and coefficients 4πk/λ of 0.26, 2.7 and 49 per μm. The onsets that are given for single polarisations are for linear ones, which needn't be these. Where the polarisations differ much, a real film or powder can be far from their mean, depending on its grains' size and orientation.", "Sunlight (AM1.5G) offers 16.1 mA/cm² above the band gap of 1.94 eV, of which a film 500 nm thick on a mirror, with no reflection at its front, absorbs 13.3 by direct transitions. With only the radiative loss of a perfect absorber with that gap, a film's efficiency would be 19.9%."]}, "run_times": {"this_property": ["HSE06 single point with band energies (16 atoms, 18 k-points, bands at 9 k-points, spin-polarised): 83 s on 16 vCPUs (Intel Xeon).", "r²SCAN+rVV10 single point with independent-particle optics (16 atoms, 90 k-points, 45-point k-mesh for the optics, 171 bands, k·p interpolation between the k-points, spin-polarised): 1.9 min on 16 vCPUs (Intel Xeon).", "r²SCAN+rVV10 single point with independent-particle optics (16 atoms, 90 k-points, 1 k-point for the optics, 36 empty bands, spin-polarised): 94 s on 16 vCPUs (Intel Xeon).", "Together these used 78 vCPU-minutes."]}}